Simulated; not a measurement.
{"formula": "LaPt2SnSi", "space_group": "P4/nmm", "property": "Bader charges", "method": {"name": "r²SCAN, with Bader's analysis of the density", "program": "our DFT code", "known_error": "In our tests on over 100 crystals, our DFT code's and VASP's mean charges of an element differed by 0.01 e in the median, and by about 0.3 e at most, in perchlorates, where our DFT code's match a calculation with all the electrons."}, "notes": ["Sites are numbered by element in the order of the structure's list, and are given only where an element's atoms differ by 0.05 e or more.", "A Bader charge is not an oxidation state: in a salt it's usually smaller, and in an alloy it also counts how the atoms share the space.", "Our own script averages the atoms' charges, and gives any maximum of the density on a bond between two like atoms of a non-metal or metalloid to those atoms.", "Electrons between the atoms, as in an electride, count as an atom's unless the density has a maximum there.", "The values leave out spin–orbit coupling."], "structure": {"origin_choice": 2, "cell": {"a": 4.379, "c": 10.595}, "sites": [["La", "2c", 0.25, 0.25, 0.2334], ["Pt", "2a", 0.75, 0.25, 0], ["Pt", "2c", 0.25, 0.25, 0.6608], ["Sn", "2b", 0.75, 0.25, 0.5], ["Si", "2c", 0.25, 0.25, 0.8853]], "relaxed_in": "r²SCAN", "starting_structure": "a calculated one from the Open Quantum Materials Database"}, "values": {"mean_charges_e": {"La": 1.67, "Pt": -1.43, "Sn": 0.34, "Si": 0.85}, "charges_of_unlike_sites_e": {"Pt1": -1.26, "Pt2": -1.6}, "mean_basin_volumes_Å3": {"La": 20.9, "Pt": 24.1, "Sn": 20.3, "Si": 12.2}}, "ground_state": {"method": "r²SCAN", "program": "our DFT code", "energy_above_hull_meV_per_atom": 0, "magnetic_order": "none"}, "run_times": {"this_property": ["Our DFT code, r²SCAN single point with Bader charges (10 atoms, 432 k-points): 30 s on 4 vCPUs (AMD EPYC)."]}}